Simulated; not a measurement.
{"material": "amorphous Ge₃₀Te₂₆S₂₄Se₂₀", "nominal_atomic_percent": {"Ge": 30.0, "S": 24.0, "Se": 20.0, "Te": 26.0}, "how_its_cells_were_made": "A learned potential (a NEP) cooled 6 melts of about 100 atoms (starting temperature 1200 K) at 0.7 K/ps, under 0.3 GPa, and another, PET-MAD, annealed them. VASP, in r²SCAN+rVV10 without spin, then relaxed each glass's atoms and volume at 0 K. The melts were cooled under a load, which was chosen to bring six trial glasses near their measured densities. So fast a quench leaves more disorder than a real glass has, and the composition may really crystallise or unmix.", "cell": "Number 6 of 6. One cell's values scatter about the glass's.", "atoms_in_the_cell": {"Ge": 30, "S": 24, "Se": 20, "Te": 26}, "structure": {"method": "A learned potential's quench, last relaxed in r²SCAN+rVV10 by our DFT code.", "cubic_cell_side_angstrom": 14.555, "positions_angstrom": {"Ge": [[10.4, 11.04, 7.51], [9.82, 9.89, 13.46], [12.69, 6.51, 2.4], [13.92, 3.36, 7.35], [1.66, 10.62, 4.28], [10.43, 1.56, 12.76], [10.4, 12.87, 2.94], [1.8, 5.81, 10.67], [0.77, 13.38, 10.63], [5.67, 7.27, 7.42], [0.62, 4.12, 1.79], [7.05, 3.14, 1.96], [6.4, 10.67, 13.61], [7.95, 0.47, 4.65], [10.44, 14.33, 9.48], [1.95, 1.13, 8.19], [7.66, 13.19, 7.69], [4.87, 5.93, 10.79], [10.72, 8.65, 10.96], [11.03, 5.09, 5.72], [14.53, 6.32, 13.56], [9.21, 7.91, 7.17], [13.96, 8.09, 10.26], [2.76, 6.91, 6.17], [3.73, 2.66, 1.51], [11.29, 3.62, 9.5], [4.13, 12.56, 12.36], [4.41, 13.45, 9.04], [1.65, 12.2, 7.05], [12.59, 10.16, 2.13]], "S": [[2.06, 2.93, 2.99], [13.82, 4.9, 3.4], [13.6, 8.41, 3.19], [9.14, 8.01, 12.42], [8.68, 11.78, 6.31], [13.95, 2.91, 0.38], [11.98, 6.96, 10.39], [5.77, 12.05, 7.99], [1.94, 12.68, 12.6], [10.76, 2.89, 5.54], [4.03, 0.53, 7.59], [3.41, 4.59, 9.71], [8.5, 13.22, 9.75], [4.69, 0.82, 2.3], [0.75, 6.85, 8.98], [7.53, 0.69, 6.85], [13.42, 2.65, 9.36], [5.02, 14.18, 11.06], [9.98, 1.8, 8.84], [10.13, 0.1, 4.23], [5.16, 4.37, 1.93], [11.6, 10.32, 12.15], [7.24, 8.63, 6.5], [8.42, 11.58, 13.19]], "Se": [[1.77, 1.1, 10.5], [3.23, 12.18, 5.29], [5.19, 10.54, 11.56], [6.73, 6.54, 9.47], [11.8, 12.9, 8.02], [4.92, 5.66, 5.92], [8.09, 1.79, 12.14], [1.72, 3.22, 7.08], [7.46, 2.8, 4.29], [3.78, 8.58, 7.71], [0.19, 8.46, 12.51], [12.21, 11.65, 3.98], [12.35, 6.31, 0.05], [0.36, 14.19, 7.17], [11.36, 3.6, 12.09], [0.1, 4.65, 11.87], [9.27, 9.54, 9.21], [6.59, 13.25, 3.96], [2.56, 11.91, 9.29], [9.15, 5.55, 7.17]], "Te": [[5.98, 8.23, 14.42], [3.2, 7.67, 11.79], [12.96, 1.92, 5.41], [8.16, 11.57, 2.66], [3.06, 2.33, 13.56], [10.46, 1.55, 0.82], [10.29, 6.34, 3.49], [1.2, 12.37, 2.37], [6.85, 7.92, 2.45], [8.95, 4.65, 0.82], [1.88, 6.11, 0.71], [14.43, 10.99, 0.45], [0.8, 1.0, 14.37], [11.07, 9.11, 5.84], [5.57, 4.7, 12.99], [2.99, 8.41, 3.59], [11.56, 14.01, 11.79], [5.35, 9.76, 3.84], [11.75, 13.67, 0.86], [8.3, 4.28, 12.54], [5.01, 12.5, 0.24], [6.59, 0.88, 0.77], [0.12, 10.18, 6.5], [13.58, 10.44, 9.4], [10.15, 9.36, 1.45], [13.18, 5.84, 6.88]]}}, "density": {"method": "The volume that VASP's r²SCAN+rVV10 gave after the learned potential's quench.", "known_error": "It was about 4% under the measured density in 32 chalcogenide glasses and films.", "g_per_cm3": 4.22}, "thermal_conductivity": {"method": "Calculated by the harmonic theory of Allen and Feldman, in r²SCAN+rVV10 without spin, by our plane-wave PAW DFT code. That relaxed the cell's atoms again at its volume, to 0.003 eV/Å, and found its force constants by perturbation theory, at 300 eV and Γ. They were interpolated to 4×4×4 wavevectors, with the long-ranged forces of the Born charges. A mode's diffusivity sums its couplings to the others by the heat flux, and we gave that sum's delta function a Gaussian's standard deviation of 0.43 meV, which is four spacings of the lower half of the modes. The modes have Bose–Einstein statistics, and the structure is frozen at every temperature. Anharmonicity, the long free paths of sound waves, any electrons' heat and a film's interfaces are left out.", "known_error": "It usually reads low, and it failed its check on changes. For about 35 chalcogenide glasses and films at room temperature, it gave a median of about 0.75 of the measured value, and 0.6 to 1.15 for eight in ten. Most bulk selenides read about 0.7, as did Ge₂Sb₂Te₅, the best-measured film, while one laboratory's films and two Te-rich glasses mostly read high. It followed the changes among bulk Ge–Ga–Se glasses, but among like tellurides it did worse than assuming none. Other temperatures are unchecked, and many such glasses soften or crystallise below 600 K.", "cautions": ["Some of these results are doubtful; see the notes after them."], "at_300_k_w_per_m_k": 0.14, "along_x_y_and_z_at_300_k_w_per_m_k": [0.159, 0.125, 0.136], "by_temperature_w_per_m_k": {"100 K": 0.126, "150 K": 0.134, "200 K": 0.137, "250 K": 0.139, "300 K": 0.14, "400 K": 0.141, "500 K": 0.142, "600 K": 0.142}, "notes_on_the_results": {"cautions": ["In this cell, some interpolated modes away from Γ are imaginary, and are left out."]}}, "dielectric_response": {"method": "Perturbation theory in r²SCAN+rVV10 by our DFT code, on one shifted k-point, with the ions' part from the harmonic modes at Γ. One soft mode can dominate that part in a cell.", "known_error": "These weren't checked against measurements, and defect levels in a quenched cell's gap can inflate them. In 99 chalcogenide cells the electronic constant was a median 6% above that of a method in VASP, and the static one 9%.", "electronic_dielectric_constant": 8.22, "static_dielectric_constant": 12.6, "mean_born_charges_e": {"Ge": 2.4, "S": -1.56, "Se": -1.45, "Te": -0.21}}, "run_times": ["r²SCAN+rVV10 relaxation, perturbation theory with a field and Allen–Feldman sums in our DFT code (100 atoms): 992 s on 16 vCPUs (AMD EPYC)."]}